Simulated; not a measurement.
{"formula": "AuSe2Br", "space_group": "Cm", "property": "optical response and colour of a metal", "method": {"name": "r²SCAN+rVV10", "program": "dft", "known_error": "In our tests on 21 metals, its reflectance near 633 nm missed the measured one by 4 percentage points in the median, but by 19 to 28 in copper, TiN and AuAl₂, and in an earlier test by 38 in VN."}, "notes": ["The spectrum is that of independent particles, without local fields or spin–orbit coupling. The free electrons' damping isn't calculated, but taken as 0.1 eV. The transitions between bands are smeared by 0.1 eV, and their lifetimes, which would smooth peaks and dips, are left out.", "A reflectance is a flat surface's at normal incidence, and the colour is that of its mirror reflection in daylight. They and ε are means over polarisations. The film is free-standing and has that mean ε, and the sunlight is AM1.5G. The sphere is far smaller than the wavelength, and a value for a range is a mean over photon energy.", "r²SCAN+rVV10 puts the filled d bands of Au too high, so any transitions from them begin too low, in a true metal by some tenths of an eV."], "caution": "Some of these results are doubtful; see the notes after them.", "values": {"unscreened_plasma_energy_of_free_electrons_eV": null, "polarisation_of_plasmon_and_onset": "none, as they are those of the mean ε", "lowest_plasmon_eV": null, "interband_onset_eV": 0.42, "reflectance_percent": {"450 nm": 46, "550 nm": 47, "633 nm": 50, "650 nm": 51}, "permittivity_at_633_nm": {"ε1": 6.5, "ε2": 18}, "interband_ε2": {"0.5 eV": 2.4, "0.75 eV": 5.3, "1 eV": 12, "1.25 eV": 14, "1.5 eV": 19, "2 eV": 17, "3 eV": 15, "5 eV": 4.0}, "colour_CIELAB": {"L*": 75, "a*": 1, "b*": 2, "C*": 2}, "sunlight_absorbed_by_an_opaque_piece_percent": 52, "daylight_through_a_10_nm_film_percent": 30, "width_of_hyperbolic_range_eV": 0.74, "absorption_of_a_small_sphere_in_water_um2_per_um3": {"400 to 700 nm": 17, "700 to 1350 nm": 2.8}, "mean_interband_ε2_from_800_to_2500_nm": 11}, "structure": {"cell": {"a": 12.409, "b": 3.737, "c": 4.46, "beta": 104.04}, "sites": [["Au", "2a", 0, 0, 0], ["Se", "2a", 0.4208, 0, 0.6306], ["Se", "2a", 0.5779, 0, 0.3639], ["Br", "2a", 0.244, 0, 0.9149]], "relaxed_in": "r²SCAN+rVV10", "starting_structure": "a calculated one from the Open Quantum Materials Database"}, "ground_state": {"method": "r²SCAN+rVV10", "program": "dft", "energy_above_hull_meV_per_atom": 23, "magnetic_order": "none"}, "notes_on_the_results": {"notes": ["In this method it is a semimetal, whose few free carriers depend on how the Fermi level is smeared. Their plasma energy comes out about 0.6 eV (0.7 along b, 0.6 at 27° from c and 0.2 at 13° from a), which is too rough to count as a value, and the plasmon gets none either.", "Up to 8 eV, the mean ε₂ of the transitions between bands has local peaks of 20 at 1.6 eV, 15 at 2.9 eV and 6.1 at 7.0 eV. It first reaches 1 at 0.42 eV.", "At 633 nm, by axis, ε is −0.19 + 15i along b, 0.70 + 22i at 40° from c and 19 + 15i at 26° from a. Depending on the polarisation, the reflectance runs from 46 to 55%, a contrast of 9 points.", "Between 0.5 and 5 eV, a small sphere of it in water absorbs with its most prominent peak at 4.96 eV, where its cross-section for each volume is 138 μm² per μm³ and ε is −3.5 + 1.5i for the polarisation that absorbs most. The sphere's plasmon needs ε₁ near −3.5 and a small ε₂.", "From 4.38 eV to 5.12 eV the crystal is hyperbolic: ε₁ is negative for one polarisation and positive for another, and in both larger in size than ε₂. The loss matters least at 4.68 eV, where ε is −5.7 + 2.3i at 29° from a and 4.3 + 3.1i along b. Its lower end is set by the positive ε₁, and just beyond it ε is 3.0 + 3.0i along b. Its upper end is set by the positive ε₁, and just beyond it ε is 5.1 + 5.1i along b.", "The remaining notes are on the crystal's structure and ground state.", "Another structure of this formula, one from Alexandria in space group Cmcm, lies 18 meV per atom below the crystal.", "The ground state's bands, in r²SCAN+rVV10, touch or overlap only slightly, and that functional can close a real gap."]}, "run_times": {"this_property": ["r²SCAN+rVV10 single point with independent-particle optics (4 atoms, 576 k-points, 59 bands, k·p interpolation between the k-points): 97 s on 4 vCPUs (Intel Xeon)."]}}